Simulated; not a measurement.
{"material": "TiN(001) on MoSi₂(101) (molybdenum disilicide structure)", "family": "metal films on silicides and a germanide", "design": {"metal": "TiN(001)", "substrate": "MoSi2(101)"}, "interface": "TiN(001) on MoSi₂(101) (molybdenum disilicide structure)", "metal_structure": "rock salt", "model": "A clean film on a clean face, at 0 K. It is strained to a common cell with at least six of its atoms to a layer, and never to a smaller one or a multiple of that, even where the two lattices match, so it usually meets the face at many different sites. The work of adhesion is the work to part them, or twice the metal's surface energy if that is less. The contact angle follows from it by the Young–Dupré equation.", "method": "r²SCAN+rVV10 with PAW at 450 eV, in the DFT code. The learned potential PET-MAD searched for the face's reconstruction and the film's placing, and DFT relaxed the lowest that it found, with the ceramic's lower half held and the film's outer layers rigid. There is no dipole correction. Each material's crystal and surface energy, and an insulator's band edges, were calculated once beforehand, and aren't among this design's timed runs.", "check_against_measurements": {"summary": "No measurement of wetting was found for these crystals, so the values are unchecked. On insulating oxides and halides, the same method's changes were 0.73 J/m² off, against 0.84 for predicting none.", "properties": {}}, "warnings": ["The film is perfectly ordered, and none of its elements is let gather at a face. Its contact angle is only formal."], "work_of_adhesion_J_per_m2": 1.88, "work_to_part_J_per_m2": 1.88, "work_to_part_before_sides_relax_J_per_m2": 2.79, "work_to_part_by_PET_MAD_J_per_m2": 1.06, "given_back_as_sides_relax_J_per_m2": {"film": 0.74, "ceramic": 0.17}, "contact_angle_degrees": 87, "metal_surface_energy_J_per_m2": 1.78, "ceramic_surface_energy_mean_of_both_faces_J_per_m2": 2.61, "first_layer_above_highest_ceramic_atom_angstrom": 1.91, "first_layer_to_nearest_ceramic_atom": {"N–Si": {"least_angstrom": 1.94, "mean_angstrom": 2.49, "film_atoms": 9, "film_atoms_near_the_least": 4, "near_means_within_angstrom": 0.35}, "N–Mo": {"least_angstrom": 3.3, "mean_angstrom": 3.52, "film_atoms": 9, "film_atoms_near_the_least": 7, "near_means_within_angstrom": 0.35}, "Ti–Si": {"least_angstrom": 2.56, "mean_angstrom": 2.7, "film_atoms": 9, "film_atoms_near_the_least": 9, "near_means_within_angstrom": 0.35}, "Ti–Mo": {"least_angstrom": 2.81, "mean_angstrom": 3.24, "film_atoms": 9, "film_atoms_near_the_least": 4, "near_means_within_angstrom": 0.35}}, "in_the_top_angstrom_of_a_cell_of_the_bare_face": "1 Si and 1 Mo", "area_angstrom2": 80.9, "film_principal_strains": [0.0259, -0.0179], "angle_as_laid_between_film_shortest_in_plane_bond_and_face_shortest_repeat_degrees": 25.6, "k_mesh": [3, 3, 1], "crystals": ["MoSi₂ is indexed in I4/mmm, with a = 3.197 Å, c = 7.811 Å, as DFT relaxed it. It started from the Crystallography Open Database's entry 1010282, which PET-MAD relaxed first."], "structure_relaxed_by_PET_MAD": {"cell_angstrom": [[6.761, -5.979, 0.0], [3.397, 8.968, 0.0], [0.0, 0.0, 27.138]], "elements": ["Si", "Si", "Si", "Si", "Si", "Si", "Mo", "Mo", "Mo", "Mo", "Mo", "Mo", "Si", "Si", "Si", "Si", "Si", "Si", "Si", "Si", "Si", "Si", "Si", "Si", "Mo", "Mo", "Mo", "Mo", "Mo", "Mo", "Si", "Si", "Si", "Si", "Si", "Si", "Si", "Si", "Si", "Si", "Si", "Si", "Mo", "Mo", "Mo", "Mo", "Mo", "Mo", "Si", "Si", "Si", "Si", "Si", "Si", "Ti", "Ti", "Ti", "Ti", "Ti", "Ti", "Ti", "Ti", "Ti", "N", "N", "N", "N", "N", "N", "N", "N", "N", "Ti", "Ti", "Ti", "Ti", "Ti", "Ti", "Ti", "Ti", "Ti", "N", "N", "N", "N", "N", "N", "N", "N", "N", "Ti", "Ti", "Ti", "Ti", "Ti", "Ti", "Ti", "Ti", "Ti", "N", "N", "N", "N", "N", "N", "N", "N", "N", "Ti", "Ti", "Ti", "Ti", "Ti", "Ti", "Ti", "Ti", "Ti", "N", "N", "N", "N", "N", "N", "N", "N", "N"], "positions_angstrom": [[3.485, 7.227, 5.5], [1.221, 1.248, 5.5], [6.866, 4.237, 5.5], [2.353, 4.237, 5.5], [4.601, -1.742, 5.5], [5.733, 1.248, 5.5], [2.307, -0.874, 6.389], [3.439, 2.116, 6.389], [5.687, -3.863, 6.389], [4.571, 5.105, 6.389], [6.819, -0.874, 6.389], [7.952, 2.116, 6.389], [3.386, -2.992, 7.295], [4.518, -0.002, 7.295], [0.006, -0.002, 7.295], [5.651, 2.987, 7.295], [1.138, 2.987, 7.295], [2.27, 5.977, 7.295], [4.534, 6.829, 8.276], [2.27, 0.85, 8.276], [7.915, 3.839, 8.276], [3.402, 3.839, 8.276], [5.65, -2.14, 8.276], [6.782, 0.85, 8.276], [3.397, -1.287, 9.281], [4.529, 1.703, 9.281], [6.777, -4.276, 9.281], [5.661, 4.692, 9.281], [7.909, -1.287, 9.281], [9.042, 1.703, 9.281], [1.113, -0.432, 10.298], [2.274, 2.572, 10.273], [4.512, -3.411, 10.289], [3.391, 5.549, 10.287], [5.621, -0.442, 10.294], [6.775, 2.572, 10.288], [5.684, 6.455, 11.254], [3.38, 0.384, 11.292], [9.039, 3.411, 11.248], [4.535, 3.396, 11.222], [6.772, -2.569, 11.237], [7.915, 0.447, 11.242], [3.38, 7.266, 12.207], [1.146, 1.32, 12.144], [6.801, 4.298, 12.176], [2.267, 4.266, 12.188], [4.544, -1.747, 12.222], [5.632, 1.294, 12.164], [1.857, -0.617, 13.454], [3.38, 2.104, 13.256], [5.7, -3.96, 13.247], [4.471, 5.104, 12.962], [6.69, -0.821, 13.014], [7.731, 2.201, 13.306], [12.248, -4.024, 15.169], [10.436, -6.421, 15.344], [11.865, 0.268, 15.266], [9.989, -1.919, 15.305], [8.044, -4.213, 15.07], [9.658, 2.176, 15.258], [7.746, -0.101, 15.324], [12.598, -8.215, 15.318], [14.06, -1.599, 15.271], [12.41, -6.135, 15.409], [10.531, -8.484, 15.348], [12.053, -1.889, 15.348], [10.152, -4.148, 15.169], [8.302, -6.49, 15.31], [9.783, 0.148, 15.384], [7.924, -2.197, 15.356], [5.977, -4.444, 15.155], [14.331, -3.848, 15.223], [14.3, -3.83, 17.393], [12.41, -6.154, 17.448], [10.531, -8.504, 17.437], [12.05, -1.868, 17.422], [10.149, -4.167, 17.387], [8.27, -6.476, 17.399], [9.793, 0.148, 17.445], [7.912, -2.21, 17.434], [6.029, -4.504, 17.381], [12.229, -4.012, 17.349], [10.335, -6.331, 17.399], [11.86, 0.309, 17.384], [9.981, -2.021, 17.4], [8.09, -4.348, 17.328], [9.606, 2.307, 17.361], [7.721, -0.024, 17.399], [12.603, -8.329, 17.409], [14.122, -1.69, 17.371], [12.23, -4.011, 19.525], [10.346, -6.336, 19.525], [11.86, 0.307, 19.525], [9.976, -2.018, 19.525], [8.093, -4.343, 19.525], [9.606, 2.3, 19.525], [7.723, -0.025, 19.525], [12.6, -8.329, 19.525], [14.113, -1.686, 19.525], [12.415, -6.17, 19.525], [10.532, -8.495, 19.525], [12.045, -1.852, 19.525], [10.161, -4.177, 19.525], [8.278, -6.502, 19.525], [9.791, 0.141, 19.525], [7.908, -2.184, 19.525], [6.024, -4.509, 19.525], [14.298, -3.845, 19.525], [14.298, -3.845, 21.638], [12.415, -6.17, 21.638], [10.532, -8.495, 21.638], [12.045, -1.852, 21.638], [10.161, -4.177, 21.638], [8.278, -6.502, 21.638], [9.791, 0.141, 21.638], [7.908, -2.184, 21.638], [6.024, -4.509, 21.638], [12.23, -4.011, 21.638], [10.346, -6.336, 21.638], [11.86, 0.307, 21.638], [9.976, -2.018, 21.638], [8.093, -4.343, 21.638], [9.606, 2.3, 21.638], [7.723, -0.025, 21.638], [12.6, -8.329, 21.638], [14.113, -1.686, 21.638]]}, "structure_relaxed_by_DFT": {"cell_angstrom": [[6.761, -5.979, 0.0], [3.397, 8.968, 0.0], [0.0, 0.0, 27.138]], "elements": ["Si", "Si", "Si", "Si", "Si", "Si", "Mo", "Mo", "Mo", "Mo", "Mo", "Mo", "Si", "Si", "Si", "Si", "Si", "Si", "Si", "Si", "Si", "Si", "Si", "Si", "Mo", "Mo", "Mo", "Mo", "Mo", "Mo", "Si", "Si", "Si", "Si", "Si", "Si", "Si", "Si", "Si", "Si", "Si", "Si", "Mo", "Mo", "Mo", "Mo", "Mo", "Mo", "Si", "Si", "Si", "Si", "Si", "Si", "Ti", "Ti", "Ti", "Ti", "Ti", "Ti", "Ti", "Ti", "Ti", "N", "N", "N", "N", "N", "N", "N", "N", "N", "Ti", "Ti", "Ti", "Ti", "Ti", "Ti", "Ti", "Ti", "Ti", "N", "N", "N", "N", "N", "N", "N", "N", "N", "Ti", "Ti", "Ti", "Ti", "Ti", "Ti", "Ti", "Ti", "Ti", "N", "N", "N", "N", "N", "N", "N", "N", "N", "Ti", "Ti", "Ti", "Ti", "Ti", "Ti", "Ti", "Ti", "Ti", "N", "N", "N", "N", "N", "N", "N", "N", "N"], "positions_angstrom": [[3.485, 7.227, 5.5], [1.221, 1.248, 5.5], [6.866, 4.237, 5.5], [2.353, 4.237, 5.5], [4.601, -1.742, 5.5], [5.733, 1.248, 5.5], [2.307, -0.874, 6.389], [3.439, 2.116, 6.389], [5.687, -3.863, 6.389], [4.571, 5.105, 6.389], [6.819, -0.874, 6.389], [7.952, 2.116, 6.389], [3.386, -2.992, 7.295], [4.518, -0.002, 7.295], [0.006, -0.002, 7.295], [5.651, 2.987, 7.295], [1.138, 2.987, 7.295], [2.27, 5.977, 7.295], [4.534, 6.829, 8.276], [2.27, 0.85, 8.276], [7.915, 3.839, 8.276], [3.402, 3.839, 8.276], [5.65, -2.14, 8.276], [6.782, 0.85, 8.276], [3.397, -1.287, 9.281], [4.529, 1.703, 9.281], [6.777, -4.276, 9.281], [5.661, 4.692, 9.281], [7.909, -1.287, 9.281], [9.042, 1.703, 9.281], [1.129, -0.434, 10.288], [2.282, 2.564, 10.273], [4.521, -3.409, 10.295], [3.398, 5.552, 10.276], [5.632, -0.441, 10.282], [6.784, 2.567, 10.282], [5.671, 6.444, 11.265], [3.39, 0.405, 11.289], [9.036, 3.422, 11.252], [4.534, 3.406, 11.236], [6.768, -2.571, 11.248], [7.907, 0.447, 11.249], [3.34, 7.29, 12.205], [1.132, 1.328, 12.166], [6.781, 4.304, 12.192], [2.249, 4.29, 12.193], [4.5, -1.708, 12.251], [5.615, 1.315, 12.178], [1.958, -0.711, 13.315], [3.362, 2.113, 13.226], [5.668, -3.942, 13.208], [4.444, 5.139, 12.961], [6.674, -0.826, 12.981], [7.73, 2.179, 13.262], [12.24, -4.066, 15.084], [10.412, -6.468, 15.289], [11.853, 0.229, 15.197], [9.977, -1.939, 15.262], [8.024, -4.241, 14.939], [9.66, 2.124, 15.185], [7.723, -0.136, 15.232], [12.582, -8.242, 15.287], [14.049, -1.606, 15.208], [12.395, -6.165, 15.344], [10.512, -8.53, 15.352], [12.036, -1.959, 15.341], [10.134, -4.188, 15.147], [8.309, -6.513, 15.229], [9.77, 0.111, 15.343], [7.896, -2.248, 15.343], [5.97, -4.488, 15.136], [14.329, -3.864, 15.195], [14.305, -3.833, 17.33], [12.422, -6.149, 17.369], [10.526, -8.535, 17.387], [12.042, -1.927, 17.349], [10.146, -4.194, 17.323], [8.272, -6.466, 17.321], [9.797, 0.129, 17.375], [7.908, -2.263, 17.367], [6.028, -4.545, 17.314], [12.228, -4.043, 17.309], [10.343, -6.369, 17.343], [11.854, 0.282, 17.337], [9.972, -2.041, 17.347], [8.084, -4.37, 17.293], [9.611, 2.271, 17.304], [7.724, -0.055, 17.336], [12.593, -8.349, 17.361], [14.113, -1.707, 17.317], [12.225, -4.042, 19.468], [10.341, -6.367, 19.468], [11.855, 0.276, 19.468], [9.971, -2.049, 19.468], [8.088, -4.374, 19.468], [9.601, 2.269, 19.468], [7.718, -0.056, 19.468], [12.595, -8.36, 19.468], [14.108, -1.717, 19.468], [12.41, -6.201, 19.468], [10.526, -8.526, 19.468], [12.04, -1.883, 19.468], [10.156, -4.208, 19.468], [8.273, -6.533, 19.468], [9.786, 0.11, 19.468], [7.903, -2.215, 19.468], [6.019, -4.54, 19.468], [14.293, -3.876, 19.468], [14.293, -3.876, 21.58], [12.41, -6.201, 21.58], [10.526, -8.526, 21.58], [12.04, -1.883, 21.58], [10.156, -4.208, 21.58], [8.273, -6.533, 21.58], [9.786, 0.11, 21.58], [7.903, -2.215, 21.58], [6.019, -4.54, 21.58], [12.225, -4.042, 21.58], [10.341, -6.367, 21.58], [11.855, 0.276, 21.58], [9.971, -2.049, 21.58], [8.088, -4.374, 21.58], [9.601, 2.269, 21.58], [7.718, -0.056, 21.58], [12.595, -8.36, 21.58], [14.108, -1.717, 21.58]]}, "notes_on_the_results": {"warnings": ["The ceramic's top, from which the height is taken, is at its highest Si, and 0.24 Å above the bare face's. Of the atoms in its outer 1 Å, 4 of 6 Si have risen by 0.14 to 0.24 Å and 1 of 6 Si has sunk by 0.10 Å. The rest have kept their heights within 0.1 Å."]}, "run_times": ["search of a film's placings with PET-MAD (126 atoms): 117 s on 16 vCPUs (AMD EPYC).", "r²SCAN+rVV10 relaxation of a slab, 5 runs (54 to 126 atoms): 26 to 701 s each on 16 vCPUs (AMD EPYC, Intel Xeon)."]}